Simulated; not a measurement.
{"formula": "Pb7O4(BO3)Br3", "space_group": "C2/c", "property": "relaxed structure and ground state", "method": {"name": "optB86b-vdW", "program": "VASP 6.6.1", "in_general": "The crystal is relaxed with density functional theory in VASP, a plane-wave PAW code, using optB86b-vdW, a nonlocal van der Waals functional, with spin. DFT starts from a learned potential's guess (PET-MAD or PET-OMat) where that lies near the starting structure, and from the starting structure too where the guess goes far. A few collinear magnetic orders are tried wherever a moment survives, and the relaxation keeps the starting symmetry unless such an order lowers it. All this is at 0 K, for perfectly ordered crystals, without zero-point energy, spin–orbit coupling or a Hubbard U. VASP gives the energies, forces and stresses, and our own optimiser moves the atoms and the cell, with the stress corrected for the finite cutoff.", "caveats": ["Spin–orbit coupling, which is left out, may narrow this gap. In our tests on 186 insulators with lead, pooled over methods from PBE and r²SCAN to hybrids and G₀W₀, it took 0.3 eV off the gap in the median, and up to 1.4."]}, "structure": {"cell": {"a": 16.232, "b": 8.985, "c": 21.338, "beta": 97.06}, "sites": [["Pb", "8f", 0.0327, 0.1528, 0.9466], ["Pb", "8f", 0.0371, 0.2396, 0.1149], ["Pb", "8f", 0.1131, 0.4608, 0.5145], ["Pb", "8f", 0.1142, 0.3646, 0.6835], ["Pb", "8f", 0.14, 0.2342, 0.2825], ["Pb", "8f", 0.1911, 0.0642, 0.5764], ["Pb", "8f", 0.2293, 0.1657, 0.8549], ["B", "8f", 0.2178, 0.001, 0.7148], ["O", "8f", 0.0152, 0.347, 0.0187], ["O", "8f", 0.065, 0.0455, 0.0498], ["O", "8f", 0.1026, 0.2602, 0.5881], ["O", "8f", 0.1416, 0.4233, 0.1242], ["O", "8f", 0.1899, 0.1101, 0.1723], ["O", "8f", 0.2306, 0.0348, 0.2788], ["O", "8f", 0.2315, 0.1441, 0.6948], ["Br", "4c", 0.25, 0.25, 0], ["Br", "4e", 0, 0.9599, 0.25], ["Br", "8f", 0.078, 0.4608, 0.8479], ["Br", "8f", 0.1693, 0.1419, 0.4177]], "relaxed_in": "optB86b-vdW", "starting_structure": "a measured one from the Crystallography Open Database", "before_relaxation": {"space_group": "C2/c", "cell": {"a": 16.197, "b": 8.928, "c": 21.278, "beta": 97.88}, "sites": [["Pb", "8f", 0.0327, 0.1523, 0.9465], ["Pb", "8f", 0.0384, 0.2387, 0.1143], ["Pb", "8f", 0.1122, 0.4602, 0.5144], ["Pb", "8f", 0.1144, 0.3654, 0.6833], ["Pb", "8f", 0.1393, 0.2347, 0.2827], ["Pb", "8f", 0.1901, 0.0647, 0.5756], ["Pb", "8f", 0.2295, 0.1655, 0.8533], ["B", "8f", 0.2165, 0.0036, 0.716], ["O", "8f", 0.0158, 0.3455, 0.0181], ["O", "8f", 0.066, 0.0442, 0.0491], ["O", "8f", 0.1024, 0.2611, 0.5892], ["O", "8f", 0.1428, 0.4212, 0.1253], ["O", "8f", 0.1899, 0.1037, 0.1706], ["O", "8f", 0.2286, 0.0388, 0.279], ["O", "8f", 0.2336, 0.1463, 0.6986], ["Br", "4c", 0.25, 0.25, 0], ["Br", "4e", 0, 0.9516, 0.25], ["Br", "8f", 0.0765, 0.4611, 0.8505], ["Br", "8f", 0.1693, 0.1418, 0.417]]}}, "values": {"volume_Å3_per_atom": 21.45, "density_g_per_cm3": 7.8, "formation_energy_eV_per_atom": -1.389, "band_gap_eV": 1.79, "least_direct_gap_eV": 1.83, "magnetic_order": "none"}, "measured": ["Measured at an unlisted temperature: a = 16.197 Å, b = 8.928 Å, c = 21.278 Å and β = 97.88° (Dong et al., Inorganic Chemistry, 2013; COD 4336254). The relaxed volume is 1.3% larger. In the measured cell, the relaxed fractional coordinates put every atom within 0.09 Å of its measured place."], "notes_on_the_results": {"notes": ["Relaxed Pb₇O₄(BO₃)Br₃: space group C2/c, 72 atoms in the primitive cell, 21.45 Å³ per atom, 7.80 g/cm³", "Neighbours: Pb1 has 4 O at 2.37 to 2.43 Å, 3 Br (1 at 3.56, 1 at 3.61 and 1 at 3.68 Å) and 5 Pb at 3.67 to 3.88 Å [1 more Br at 4.29 Å]. Pb2 has 4 O (3 at 2.26 to 2.36 and 1 at 2.87 Å), 3 Br (1 at 3.43, 1 at 3.45 and 1 at 3.93 Å) and 9 Pb at 3.67 to 3.99 Å [1 more Br at 4.48 Å]. Pb3 has 4 O at 2.35 to 2.55 Å and 2 Br at 3.46 and 3.60 Å [2 more Br at 3.71 to 3.76 Å]. Pb4 has 4 O (2 at 2.23 to 2.36 and 2 at 2.70 to 2.74 Å, the nearest two 81° apart), 3 Br (1 at 3.23, 1 at 3.73 and 1 at 3.82 Å) and 1 Pb at 3.71 Å [1 more Br at 4.35 Å]. Pb5 has 3 O (1 at 2.32, 1 at 2.35 and 1 at 2.81 Å, the nearest two 79° apart) and 3 Br (1 at 2.98, 1 at 3.29 and 1 at 3.37 Å). Pb6 has 4 O at 2.28 to 2.63 Å and 3 Br (1 at 3.43, 1 at 3.45 and 1 at 3.47 Å) [1 more Br at 4.00 Å]. Pb7 has 3 O (1 at 2.24, 1 at 2.43 and 1 at 2.51 Å) and 3 Br (1 at 3.16, 1 at 3.27 and 1 at 3.60 Å) [1 more O at 3.43 Å]. B has 3 O (1 at 1.38 and 2 at 1.39 Å). O1, O2 and O3 have 4 Pb at 2.23 to 2.43 Å. O4 has 4 Pb (1 at 2.24, 2 at 2.36 and 1 at 2.55 Å). O5 has 1 B at 1.39 Å and 4 Pb at 2.51 to 2.87 Å. O6 and O7 have 1 B at 1.38 to 1.39 Å and 3 Pb at 2.32 to 2.74 Å. Br1 has 8 Pb at 3.16 to 3.68 Å. Br2 has 6 Pb (2 at 3.37, 2 at 3.82 and 2 at 3.93 Å, the nearest two 86° apart). Br3 has 7 Pb at 3.23 to 3.73 Å. Br4 has 6 Pb at 2.98 to 3.56 Å. The shortest Pb–B distance is 2.93 Å.", "Formation energy: −1.389 eV per atom, from fcc Pb (space group Fm-3m), α-rhombohedral B (space group R-3m), O₂ molecules and solid Br₂ (space group Cmce).", "Magnetism: no moments survive from a start with parallel spins.", "Band gap (optB86b-vdW): 1.79 eV, indirect, from a point near k = (0.13, 0.4, 0) to Γ. At their nearest, the two edges' k-points lie 0.28 Å⁻¹ apart. The least direct gap is 1.83 eV, at Γ. Spin–orbit coupling, which is left out, may narrow this gap. In our tests on 186 insulators with lead, pooled over methods from PBE and r²SCAN to hybrids and G₀W₀, it took 0.3 eV off the gap in the median, and up to 1.4. Here k is in the reciprocal axes of the conventional cell."]}, "run_times": {"this_calculation": ["The learned potential PET-MAD, first guess at the structure, which DFT may not use (72 atoms): 17 s on 4 vCPUs (AMD EPYC).", "VASP, optB86b-vdW single point (72 atoms, 4 k-points, spin-polarised, light settings): 29 min on 32 vCPUs (Intel Xeon).", "The learned potential PET-OMat, finite-difference Hessian to precondition DFT's relaxation, 2 runs (72 atoms): 23 to 32 s each on 4 vCPUs.", "VASP, optB86b-vdW relaxation, 2 runs (72 atoms): 50 min (4 k-points, 5 steps) and 73 min (16 k-points, 3 steps) on 32 vCPUs (AMD EPYC).", "VASP, optB86b-vdW single point with band energies (72 atoms, 9 k-points, bands at 46 k-points): 87 min on 32 vCPUs (AMD EPYC).", "Together these used 127 vCPU-hours."]}}